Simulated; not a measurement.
{"formula": "Tl3Ho3PaS8", "space_group": "R-3m", "property": "relaxed structure and formation energy", "method": {"name": "r²SCAN+rVV10", "program": "our DFT code", "known_error": "On compounds of Pa to Cm in our tests, with or without rVV10, it missed over 50 measured formation enthalpies by 0.07 to 0.08 eV per atom and 147 volumes by 2.2% on average. Its competing phases and elements may have used any of our builds. Put on one zero, their energies agreed within 0.13 meV per atom in nine of ten, but about one magnetic run in fifty ended in another state."}, "notes": ["A learned potential took the relaxation's first steps, and DFT finished it. No distortion of lower symmetry was looked for, except any that an order of spins or orbitals brings, so the crystal may be unstable against one.", "The values with spin–orbit coupling rest on a further run, with no atom moved and the spins started along c. All the others leave it out. With Pa to Cm we haven't tested the coupling's effect on the formation energy against measurement, and it can differ much between functionals and between programs.", "The hull is built from a list of measured and predicted phases of these elements, in the same method. Most of those were relaxed by a learned potential and then loosely by DFT, which in a few left the potential's cell as it was.", "A label such as S1 counts that element's sites, in the structure's order.", "Our list of phases has no other structure of this formula, so none was compared.", "Few compounds of Pa have been made, so a missing competing phase is likelier than usual.", "Ho is calculated as trivalent, with its 4f electrons held in the core, so their moment and levels are left out. Its PAW file is pslibrary's, regenerated with an added f projector that was set by agreement with VASP.", "Holding 4f in the core leaves false steps in formation energy from one lanthanide to the next. The energy above the hull mostly cancels these steps. A frozen 4f shell overstates the lanthanides' contraction. In our r²SCAN tests against measured cells, insulators' volumes were typically 2% too large with Pr or Nd and 1 to 2% too small with Dy to Tm, against 0.5% too large with Y, La or Lu.", "A partly filled 5f shell has several states in r²SCAN, and a calculation can end in one that is up to 0.1 eV per atom above the lowest, with another gap and another ranking of the magnetic orders.", "The moments on protactinium are the spins alone, without the orbital moment, which opposes the spin and is usually as large or larger. The real moments on protactinium, and their order, may be quite different, or they may vanish.", "Protactinium has no stable isotope, so this crystal is radioactive.", "Its gap is called direct or indirect in the zone of the magnetic cell, which is twice as large as the crystal's primitive cell and folds its bands. r²SCAN puts the filled 5f levels of protactinium too high and the empty ones too low, so the real gap may be much wider than r²SCAN's.", "In our tests on compounds of Th, Pa and U, spin–orbit coupling's change in the formation energy was up to 0.08 eV per atom more positive in VASP than in our DFT code.", "With spin–orbit coupling a gap in r²SCAN+rVV10 is usually too narrow, so it needn't be nearer the real one than the gap without.", "Its values with spin–orbit coupling are our DFT code's without it, plus the changes that VASP finds in r²SCAN, since our DFT code can't add it with our PAW files that hold 4f electrons in the core.", "r²SCAN+rVV10 can choose the wrong magnetic order, or give one to a crystal that really has none."], "caution": "Some of these results are doubtful; see the notes after them.", "structure": {"cell": {"a": 7.957, "c": 22.41}, "sites": [["Tl", "9d", 0.5, 0, 0.5], ["Ho", "9e", 0.5, 0, 0], ["Pa", "3a", 0, 0, 0], ["S", "6c", 0, 0, 0.2678], ["S", "18h", 0.167, 0.833, 0.0659]], "relaxed_in": "r²SCAN+rVV10", "before_relaxation": {"source": "a calculated one from the Alexandria database", "space_group": "R-3m", "cell": {"a": 8.021, "c": 22.81}, "sites": [["Tl", "9d", 0.5, 0, 0.5], ["Ho", "9e", 0.5, 0, 0], ["Pa", "3a", 0, 0, 0], ["S", "6c", 0, 0, 0.2687], ["S", "18h", 0.1653, 0.8347, 0.0644]]}}, "values": {"formation_energy_eV_per_atom": -1.748, "energy_above_hull_meV_per_atom": 32, "band_gap_eV": 0.63, "gap_is_direct": false, "least_direct_gap_eV": 0.65, "density_g_per_cm3": 6.47, "volume_Å3_per_atom": 27.31, "magnetic_order_without_4f_moments": "antiferromagnetic", "kind_of_order_is_decided_in_this_method": false, "net_moment_without_4f_moments_μB_per_formula_unit": 0.0, "formation_energy_with_spin_orbit_eV_per_atom": -1.711, "band_gap_with_spin_orbit_eV": 0.43, "dimensions_of_bonding": 3, "is_polar": false, "nearest_neighbours_Å": {"Ho–S": 2.73, "Pa–S": 2.73, "Tl–S": 3.22}, "neighbours": {"Tl": "6 S (4 at 3.22 and 2 at 3.23 Å) [TlS₆ octahedron, angles 76 to 104°]", "Ho": "6 S at 2.73 Å [HoS₆ octahedron, angles 86 to 94°]", "Pa": "6 S at 2.73 Å [PaS₆ octahedron, angles 86 to 94°]", "S1": "3 Ho at 2.73 Å and 3 Tl at 3.23 Å", "S2": "2 Ho at 2.73 Å, 1 Pa at 2.73 Å and 2 Tl at 3.22 Å"}, "shortest_distances_of_other_pairs_Å": {"Tl–Tl": 3.98, "Ho–Ho": 3.98, "Ho–Pa": 3.98}, "lowest_mixture_of_other_formulas": [{"formula": "TlHoS2", "space_group": "R-3m", "share_of_atoms": 0.8, "formation_energy_eV_per_atom": -1.741, "structure_is_from": "the Materials Project"}, {"formula": "PaS2", "space_group": "P-62m", "share_of_atoms": 0.2, "formation_energy_eV_per_atom": -1.935, "structure_is_by_analogy": true}], "energy_above_that_mixture_meV_per_atom": 32}, "notes_on_the_results": {"notes": ["Through its 6 S, Tl shares edges with 4 Tl, 4 Ho and 2 Pa, and corners with 6 Ho. Through its 6 S, Ho shares edges with 4 Tl, 4 Ho and 2 Pa, and corners with 6 Tl. Through its 6 S, Pa shares edges with 6 Tl and 6 Ho.", "The formation energy is relative to hcp Tl, hcp Ho (taken without spin, though weak 5d moments would lower that metal by about 20 meV per atom in r²SCAN with 4f frozen), tetragonal Pa and orthorhombic S₈.", "The magnetic order is undecided, since the lowest states are too close to rank with confidence.", "The magnetic order is in doubt, since the runs that ranked the orders may have filled the orbitals differently.", "In VASP's r²SCAN, the gap with spin–orbit coupling is 0.52 eV, against 0.71 eV without it. Spin–orbit coupling changes the gap by at most a third, and on average narrows the direct gaps by under a third of the least one, so the bands are taken not to be inverted by it. Its band edges weren't searched for again with spin–orbit coupling, so its gap with that may be too wide."]}, "run_times": {"relaxation_and_ground_state": ["The learned potential PET-OMat, first guess at the structure, which DFT may not use (15 atoms): 7 s on 4 vCPUs (AMD EPYC).", "Our DFT code, r²SCAN+rVV10 single point (15 atoms, 25 k-points, spin-polarised): 97 s on 4 vCPUs (Intel Xeon).", "Our DFT code, r²SCAN+rVV10 single point, 5 runs (spin-polarised): from 18 s (15 atoms, 4×4×4 k-mesh, light settings) to 9.5 min (30 atoms, 64 k-points) on 16 vCPUs (Intel Xeon), summing to 12 min.", "Our DFT code, r²SCAN+rVV10 relaxation, 5 runs (spin-polarised): from 46 s (15 atoms, 100 k-points, 2 steps) to 5.0 min (30 atoms, 64 k-points, 2 steps) on 16 vCPUs (Intel Xeon), summing to 11 min.", "Our DFT code, r²SCAN+rVV10 relaxation, 2 runs (30 atoms, spin-polarised, 2 steps): 3.9 min (30 k-points) and 11 min (64 k-points) on 32 vCPUs (Intel Xeon).", "Our DFT code, r²SCAN+rVV10 single point, 2 runs (spin-polarised): 21 s (30 atoms, 32 k-points, light settings) and 41 s (15 atoms, 128 k-points) on 16 vCPUs (Intel Xeon).", "Our DFT code, r²SCAN+rVV10 single point (15 atoms, 4×4×4 k-mesh, light settings): 12 s on 4 vCPUs (Intel Xeon).", "Our DFT code, r²SCAN+rVV10 single point with band energies, 2 runs (30 atoms, 64 k-points, spin-polarised): 4.2 min (bands at 64 k-points) and 4.8 min (bands at 23 k-points) on 16 vCPUs (Intel Xeon)."]}}